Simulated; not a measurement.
{"property": "core-level binding energies and their shifts (XPS)", "surface": "β-Si₃N₄(10-10) with 4.5 NH₂ and 4.5 NH per nm²", "species": "What this step leaves on the surface.", "step": "Surface group's replacement, on β-Si₃N₄(10-10) with 4.5 NH₂ and 4.5 NH per nm²: H₂S replaces a surface NH₂ with SH, releasing NH₃", "equation": "NH₂* + H₂S → SH* + NH₃", "notation": "A star marks what is bound to the surface.", "molecules": ["H₂S, hydrogen sulfide", "NH₃, ammonia"], "structure_from": "r²SCAN+rVV10 in our DFT code relaxed it, after a search with a learned potential. In that functional the step's energy is +0.07 eV, where a negative one is downhill. That doesn't show that the step occurs, and the product may have lower forms.", "series": ["Core levels after a step on several surfaces: H₂S replaces a surface NH₂ with SH, releasing NH₃, changing the surface", "Core levels after a step on β-Si₃N₄(10-10) with 4.5 NH₂ and 4.5 NH per nm²: HY replaces a surface NH₂ with Y, releasing NH₃, changing the molecule HY"], "slab": "The slab was cut from the bulk crystal, with six planes of Si. Its lowest layers are held at the bulk's places, and their cut bonds are capped with H. Its top was annealed with the learned potential PET-MAD-S 1.6, and r²SCAN+rVV10 then chose among several forms. Here its cell has 36 Si, 53 N, 29 H and S in all, on 1.32 nm², which makes 0.76 of the added species per nm².", "definition": "A binding energy is the energy that takes one electron out of that atom's core shell, with the other electrons relaxed and the nuclei held, as in the main line of an X-ray photoelectron spectrum (XPS). It counts from the clean face's vacuum level, with the substrate's own lines held where they are on the clean face, as spectra are aligned in practice. A measured spectrum counts from the sample's Fermi level, and so lies several eV lower, so it's the distances between the lines here, the substrate's included, that compare with one. A shift is this line less the other, so that a positive one is a higher binding energy. Its initial-state part is the change in the depth of the shell's Kohn–Sham level without a hole, and its final-state part is the rest, which is negative where the hole is better screened. Satellites, multiplets and vibrations are left out.", "method": "Plane-wave PAW DFT in VASP 6.6.1, in r²SCAN, HSE06 and PBEsol, all on that one structure, with a cutoff of 450 eV, real-space projectors, Gaussian smearing of 0.05 eV, the Γ point, and the Coulomb kernel cut off across the vacuum. The PAW files are Si_GW, N_GW, H and S_GW. Each energy is the difference of two self-consistent total energies, with and without the hole (ΔSCF). The hole is spherical and has no spin, and the rest of the core is frozen. The runs have no spin. The electron leaves the slab. Our own classical correction turns the thin slab, with a hole in every cell, into a thick solid with one hole. It treats the hole as a charge in a layered dielectric (after Komsa and Pasquarello, Phys. Rev. Lett. 110, 095505, 2013), whose permittivity is the slab's own answer to a field in r²SCAN. With a hole the bands' fillings are held, with few or no empty bands, so VASP's warnings of too few bands and of their order are expected. The energy is minimised until a step gains under 3 meV, or for at most 16 steps (twice, if those still gain over 30), in PBEsol from the ground state's orbitals, and then in each other functional from the last one's. That aims at the state which grows out of the ground state, though where the hole pulls an empty level down, electrons can drift into it. Charges are Bader's, from critic2, and count the hole's own. They're only a rough guide to a shift, since a hole makes its atom's basin swell, and the border between two atoms of one element moves easily. So a species' gain of Bader electrons overstates what the hole draws from the slab, most of all where its atom is bonded to the surface. A bond here is a distance within about 0.4 Å of the sum of two covalent radii.", "scale": "The calculation gives only differences, so each functional is made to match one measured line of each element, which no shift depends on: S 2p3/2 at 170.2 eV in H2S gas (as given by Jolly, 1980); Si 2p3/2 at 107.1 eV in SiH4 gas (our estimate from the 107.3 eV that Ozaki et al., 2016 give for Si 2p, which we take for the doublet's centre); N 1s at 405.52 eV in NH3 gas (as given by Jana and Herbert, 2023).", "known_errors": "Our lab check was on OH, water and small molecules on oxides, half of them on TiO₂. r²SCAN missed 14 measured shifts between two lines of one element in one sample by 0.30 eV on average, or 11% of their mean size (HSE06 by 0.31 eV and PBEsol by 0.29 eV), and by 1.1 at most, and had the right sign in 14 of the 14 of 0.2 eV or more. It missed 4 distances between lines of unlike elements by 0.34 eV on average, or 0.16% (HSE06 by 0.26 eV and PBEsol by 0.53 eV), and by 0.5 at most. That met our own marks. It had no case like this one, with such a species on this sort of substrate, so these values' errors may be larger. On the molecules by which we chose the PAW files, r²SCAN's shifts differed on average from those of all-electron PySCF, whose whole core relaxes, by 0.29 eV for S (6%; 6 molecules; 0.05 eV in the final-state part alone), 0.18 eV for Si (7%; 6 molecules; 0.11 eV in the final-state part alone) and 0.04 eV for N (1%; 8 molecules; 0.02 eV in the final-state part alone). In tests on a few insulators and semiconductors, a line moved by 0.03 eV on average and 0.16 at most with the holes twice as far apart, at the same coverage (21 holes, in PBEsol); by 0.03 eV on average and 0.10 at most with a thicker slab (9 holes, in PBEsol); by 0.01 eV on average and 0.08 at most with a finer k-mesh (15 holes, in PBEsol); by 0.03 eV on average and 0.13 at most with a cutoff of 600 eV and exact projectors (9 holes, in r²SCAN). Between our thin slabs of one compound, the distance of the substrate's own lines from each other varies by up to about 0.4 eV (0.7 in SrTiO₃). No shift of a surface species from a free molecule was checked against measurements, and such a one also has the error of the face's vacuum level. The lines are for this coverage, and include the field of the species in the other cells. In three PBEsol tests outside metals, a quarter of the coverage moved a line by 0.14 to 0.37 eV, or 14 to 27% of the species' change to the vacuum level. A line also depends on its structure: bonds 0.02 Å shorter moved one molecule's Hf 4f by 0.22 eV.", "substrate": {"about": "Its own lines are of a hole on one atom near the clean slab's middle, which is only 4 Å under its outermost atoms, moved by their initial-state shifts to the mean of that element's atoms there.", "binding_energy_eV": {"Si 2p3/2": {"r²SCAN": 105.57, "HSE06": 105.59, "PBEsol": 105.45}, "N 1s": {"r²SCAN": 401.35, "HSE06": 401.4, "PBEsol": 401.47}}, "electronic_permittivity_in_the_slab's_middle_in_r²SCAN": 3.7, "change_of_the_vacuum_level_from_the_clean_face's_in_r²SCAN_eV": 0.32}, "lines": [{"line": "S 2p3/2", "atom": "S1", "which_is": "S in SH, bonded to H, and to Si of the surface", "atoms_like_it_with_itself": 1, "bond_lengths_ang": {"H": [1.39], "surface Si": [2.15]}, "hydrogen_bonds": ["donated to N, 1.74 Å from the H"], "height_over_the_clean_face's_outermost_heavy_atom_ang": 0.4, "binding_energy_eV": {"r²SCAN": 166.06, "HSE06": 166.1, "PBEsol": 166.08}, "shifts": [{"from": "free H2S's S bonded to 2 H", "eV": {"r²SCAN": -4.15, "HSE06": -4.1, "PBEsol": -4.12}, "initial-state_part_in_r²SCAN_eV": -1.81, "final-state_part_in_r²SCAN_eV": -2.34}], "in_r²SCAN": {"bader_charge_without_and_with_the_hole_e": [-0.94, -0.54], "species'_gain_of_bader_electrons_with_the_hole": 0.34, "correction_for_the_hole's_images_already_included_eV": 2.27}}, {"line": "Si 2p3/2", "atom": "Si2", "which_is": "surface Si bonded to 3 N, and to S of the species", "atoms_like_it_with_itself": 1, "bond_lengths_ang": {"N": [1.73, 1.74, 1.74], "species S": [2.15]}, "height_over_the_clean_face's_outermost_heavy_atom_ang": -1.7, "binding_energy_eV": {"r²SCAN": 105.79, "HSE06": 105.84, "PBEsol": 105.67}, "shifts": [{"from": "the substrate's own line", "eV": {"r²SCAN": 0.22, "HSE06": 0.24, "PBEsol": 0.22}, "initial-state_part_in_r²SCAN_eV": 0.35, "final-state_part_in_r²SCAN_eV": -0.13}], "in_r²SCAN": {"bader_charge_without_and_with_the_hole_e": [2.97, 2.56], "correction_for_the_hole's_images_already_included_eV": 2.11}}], "agreement_of_the_functionals": {"shifts_whose_sign_they_agree_on": 2, "shifts_whose_sign_they_disagree_on": 0, "their_mean_span": "0.04 eV, or 2% of the shifts' mean size"}, "clean_face's_top_atoms'_binding_energies_in_r²SCAN_eV": ["Si bonded to 4 N, 1.7 Å deep: 105.68", "Si bonded to 4 N, 2.9 Å deep: 105.57", "Si bonded to 4 N, 3.2 Å deep: 105.54"], "structure": {"about": "In Å, with z along the outward normal. The atoms with lines are numbered, and the rest of the species and the slab's nearest atoms follow.", "cell_ang": [[11.558, 0.0, 0.0], [-1.572, 11.451, 0.0], [0.0, 0.0, 20.0]], "atoms": ["S1 0.00 0.00 0.00", "Si2 0.02 0.19 -2.14", "H -1.24 0.62 0.02", "N 1.64 -0.16 -2.63", "N -1.06 -0.96 -2.86", "N -0.56 1.76 -2.61", "N -2.28 1.93 -0.45", "H -1.66 2.56 0.05", "H 1.19 -2.15 -0.11", "H -3.23 2.12 -0.12", "Si -2.19 2.11 -2.18", "Si 2.19 -1.74 -2.18", "N 2.12 -2.07 -0.49", "H 2.64 -1.43 0.11", "Si 2.53 0.89 -3.70", "Si -0.52 -2.54 -3.34", "Si 0.34 2.80 -3.69", "Si -2.70 -0.64 -3.33", "N 1.41 1.80 -4.65", "N 1.11 -2.89 -2.88", "N -3.26 0.94 -2.85"]}, "run_times": ["the ground state of a slab in VASP, in PBEsol and then r²SCAN and then HSE06, with its answer to a field (119 atoms): 501 s on 16 vCPUs (AMD EPYC).", "a core hole of a slab in VASP, in PBEsol and then r²SCAN and then HSE06, 2 runs (119 atoms): 429 to 457 s each on 16 vCPUs (AMD EPYC)."]}